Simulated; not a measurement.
{"series": "Ions by the loss of L from Pt(CO)3L (L neutral), in the gas", "what_changes": "the ligand L", "about": "These values are gathered from the members' own records, and the series may have further members that aren't given here. A pair of members is compared in the methods that have both. The methods disagree on it if two put it in opposite orders, each by more than any stated margin, and it's otherwise too close to tell if one is within that margin. Signs are counted likewise. A percentage is null where the mean size is within the margin. Agreement between methods doesn't show that they're right.", "quantities": [{"quantity": "the threshold at 0 K of dissociative ionisation, in eV", "methods_and_checks": ["A threshold is the least energy that an electron has to bring for the parts at rest, with no barrier or resonance calculated, and a negative one means that the step gives out energy. Single points in PySCF, in a triple-zeta basis with diffuse functions (quadruple zeta for CCSD(T)), on ωB97X-D3(BJ) structures, with a shared spin–orbit shift and, unless the value is vertical, zero-point energy. A member may never have been made. Each ion has the lowest form that any start reached. Other isomers weren't searched for, and may lie lower. The check that follows covers only the members that are marked as within it. On 16 measured thresholds of dissociative ionisation (of halomethanes, three hydrides and three carbonyls), ωB97M-V is off by a mean of 0.25 eV (2.1%), which passes the limit of 3% that was set beforehand, as do its trends."], "members": [{"member": "e⁻ + Pt(C2H4)(CO)3 → Pt(CO)3⁺ + C2H4 + 2 e⁻ (L = C2H4, ethylene)", "ωB97M-V": 8.74, "PBE0-D3(BJ)": 8.97, "r²SCAN-D4": 9.15, "B2GP-PLYP-D3(BJ)": 9.11}, {"member": "e⁻ + Pt(CO)4 → Pt(CO)3⁺ + CO + 2 e⁻ (L = CO, carbonyl)", "note": "ωB97M-V lies 0.33 eV outside the other functionals' range for this value, so the main value is unsure. In smaller compounds of transition metals where it did so, CCSD(T) usually lay towards the others.", "ωB97M-V": 8.98, "PBE0-D3(BJ)": 9.31, "r²SCAN-D4": 9.53, "B2GP-PLYP-D3(BJ)": 9.4}, {"member": "e⁻ + Pt(CO)3(CNMe) → Pt(CO)3⁺ + CNMe + 2 e⁻ (L = CNMe, methyl isocyanide)", "note": "ωB97M-V lies 0.33 eV outside the other functionals' range for this value, so the main value is unsure. In smaller compounds of transition metals where it did so, CCSD(T) usually lay towards the others.", "ωB97M-V": 9.18, "PBE0-D3(BJ)": 9.51, "r²SCAN-D4": 9.73, "B2GP-PLYP-D3(BJ)": 9.66}, {"member": "e⁻ + Pt(CO)3(PH3) → Pt(CO)3⁺ + PH3 + 2 e⁻ (L = PH3, phosphine)", "ωB97M-V": 9.04, "PBE0-D3(BJ)": 9.32, "r²SCAN-D4": 9.46, "B2GP-PLYP-D3(BJ)": 9.49, "CCSD(T)": 9.12}, {"member": "e⁻ + Pt(CO)3(PMe3) → Pt(CO)3⁺ + PMe3 + 2 e⁻ (L = PMe3, trimethylphosphine)", "note": "ωB97M-V lies 0.31 eV outside the other functionals' range for this value, so the main value is unsure. In smaller compounds of transition metals where it did so, CCSD(T) usually lay towards the others.", "ωB97M-V": 9.6, "PBE0-D3(BJ)": 9.91, "r²SCAN-D4": 10.08, "B2GP-PLYP-D3(BJ)": 10.11}, {"member": "e⁻ + Pt(CO)3(NH3) → Pt(CO)3⁺ + NH3 + 2 e⁻ (L = NH3, ammine)", "ωB97M-V": 8.6, "PBE0-D3(BJ)": 8.82, "r²SCAN-D4": 9.03, "B2GP-PLYP-D3(BJ)": 8.94, "CCSD(T)": 8.66}, {"member": "e⁻ + Pt(CO)3(NMe3) → Pt(CO)3⁺ + NMe3 + 2 e⁻ (L = NMe3, trimethylamine)", "ωB97M-V": 8.78, "PBE0-D3(BJ)": 8.99, "r²SCAN-D4": 9.23, "B2GP-PLYP-D3(BJ)": 9.21}, {"member": "e⁻ + Pt(CO)3(py) → Pt(CO)3⁺ + pyridine + 2 e⁻ (L = py, pyridine)", "ωB97M-V": 8.69, "PBE0-D3(BJ)": 8.92, "r²SCAN-D4": 9.15, "B2GP-PLYP-D3(BJ)": 9.12}, {"member": "e⁻ + Pt(CO)3(SMe2) → Pt(CO)3⁺ + Me2S + 2 e⁻ (L = SMe2, dimethyl sulfide)", "ωB97M-V": 8.85, "PBE0-D3(BJ)": 9.12, "r²SCAN-D4": 9.31, "B2GP-PLYP-D3(BJ)": 9.3}], "agreement": {"margin": 0.05, "all methods": {"on_each_member's_sign": {"agree": 9, "disagree": 0}, "on_each_pair's_order": {"agree": 33, "disagree": 1, "too_close_to_tell": 2}}, "PBE0-D3(BJ) against ωB97M-V": {"on_each_member's_sign": {"agree": 9, "disagree": 0}, "on_each_pair's_order": {"agree": 33, "disagree": 0, "too_close_to_tell": 3}, "mean_difference": 0.268, "mean_absolute_difference_as_percent_of_the_mean_size": 3.0, "mean_absolute_difference_in_changes_between_members_as_percent_of_their_mean_size": 16.3}, "r²SCAN-D4 against ωB97M-V": {"on_each_member's_sign": {"agree": 9, "disagree": 0}, "on_each_pair's_order": {"agree": 33, "disagree": 1, "too_close_to_tell": 2}, "mean_difference": 0.468, "mean_absolute_difference_as_percent_of_the_mean_size": 5.2, "mean_absolute_difference_in_changes_between_members_as_percent_of_their_mean_size": 16.9}, "B2GP-PLYP-D3(BJ) against ωB97M-V": {"on_each_member's_sign": {"agree": 9, "disagree": 0}, "on_each_pair's_order": {"agree": 34, "disagree": 0, "too_close_to_tell": 2}, "mean_difference": 0.431, "mean_absolute_difference_as_percent_of_the_mean_size": 4.8, "mean_absolute_difference_in_changes_between_members_as_percent_of_their_mean_size": 17.4}, "CCSD(T) against ωB97M-V": {"on_each_member's_sign": {"agree": 2, "disagree": 0}, "on_each_pair's_order": {"agree": 1, "disagree": 0}, "mean_difference": 0.07, "mean_absolute_difference_as_percent_of_the_mean_size": 0.8, "mean_absolute_difference_in_changes_between_members_as_percent_of_their_mean_size": 4.5}}}, {"quantity": "the threshold at 0 K of dissociative attachment, with the electron on what remains, in eV", "methods_and_checks": ["A threshold is the least energy that an electron has to bring for the parts at rest, with no barrier or resonance calculated, and a negative one means that the step gives out energy. Single points in PySCF, in a triple-zeta basis with diffuse functions (quadruple zeta for CCSD(T)), on ωB97X-D3(BJ) structures, with a shared spin–orbit shift and, unless the value is vertical, zero-point energy. A member may never have been made. Each ion has the lowest form that any start reached. Other isomers weren't searched for, and may lie lower. Thresholds of attachment aren't checked against measurements."], "members": [{"member": "e⁻ + Pt(C2H4)(CO)3 → Pt(CO)3⁻ + C2H4 (L = C2H4, ethylene)", "ωB97M-V": -0.78, "PBE0-D3(BJ)": -1.02, "r²SCAN-D4": -1.19, "B2GP-PLYP-D3(BJ)": -0.88}, {"member": "e⁻ + Pt(CO)4 → Pt(CO)3⁻ + CO (L = CO, carbonyl)", "ωB97M-V": -0.54, "PBE0-D3(BJ)": -0.69, "r²SCAN-D4": -0.81, "B2GP-PLYP-D3(BJ)": -0.59}, {"member": "e⁻ + Pt(CO)3(CNMe) → Pt(CO)3⁻ + CNMe (L = CNMe, methyl isocyanide)", "ωB97M-V": -0.34, "PBE0-D3(BJ)": -0.48, "r²SCAN-D4": -0.61, "B2GP-PLYP-D3(BJ)": -0.33}, {"member": "e⁻ + Pt(CO)3(PH3) → Pt(CO)3⁻ + PH3 (L = PH3, phosphine)", "ωB97M-V": -0.47, "PBE0-D3(BJ)": -0.68, "r²SCAN-D4": -0.88, "B2GP-PLYP-D3(BJ)": -0.5, "CCSD(T)": -0.57}, {"member": "e⁻ + Pt(CO)3(PMe3) → Pt(CO)3⁻ + PMe3 (L = PMe3, trimethylphosphine)", "ωB97M-V": 0.08, "PBE0-D3(BJ)": -0.09, "r²SCAN-D4": -0.26, "B2GP-PLYP-D3(BJ)": 0.12}, {"member": "e⁻ + Pt(CO)3(NH3) → Pt(CO)3⁻ + NH3 (L = NH3, ammine)", "ωB97M-V": -0.92, "PBE0-D3(BJ)": -1.18, "r²SCAN-D4": -1.31, "B2GP-PLYP-D3(BJ)": -1.05, "CCSD(T)": -1.03}, {"member": "e⁻ + Pt(CO)3(NMe3) → Pt(CO)3⁻ + NMe3 (L = NMe3, trimethylamine)", "ωB97M-V": -0.74, "PBE0-D3(BJ)": -1.01, "r²SCAN-D4": -1.11, "B2GP-PLYP-D3(BJ)": -0.77}, {"member": "e⁻ + Pt(CO)3(py) → Pt(CO)3⁻ + pyridine (L = py, pyridine)", "ωB97M-V": -0.83, "PBE0-D3(BJ)": -1.08, "r²SCAN-D4": -1.19, "B2GP-PLYP-D3(BJ)": -0.87}, {"member": "e⁻ + Pt(CO)3(SMe2) → Pt(CO)3⁻ + Me2S (L = SMe2, dimethyl sulfide)", "ωB97M-V": -0.67, "PBE0-D3(BJ)": -0.88, "r²SCAN-D4": -1.03, "B2GP-PLYP-D3(BJ)": -0.69}], "agreement": {"margin": 0.05, "all methods": {"on_each_member's_sign": {"agree": 8, "disagree": 1}, "on_each_pair's_order": {"agree": 33, "disagree": 1, "too_close_to_tell": 2}}, "PBE0-D3(BJ) against ωB97M-V": {"on_each_member's_sign": {"agree": 8, "disagree": 1}, "on_each_pair's_order": {"agree": 33, "disagree": 0, "too_close_to_tell": 3}, "mean_difference": -0.211, "mean_absolute_difference_as_percent_of_the_mean_size": 35.4, "mean_absolute_difference_in_changes_between_members_as_percent_of_their_mean_size": 16.5}, "r²SCAN-D4 against ωB97M-V": {"on_each_member's_sign": {"agree": 8, "disagree": 1}, "on_each_pair's_order": {"agree": 33, "disagree": 1, "too_close_to_tell": 2}, "mean_difference": -0.353, "mean_absolute_difference_as_percent_of_the_mean_size": 59.2, "mean_absolute_difference_in_changes_between_members_as_percent_of_their_mean_size": 17.3}, "B2GP-PLYP-D3(BJ) against ωB97M-V": {"on_each_member's_sign": {"agree": 9, "disagree": 0}, "on_each_pair's_order": {"agree": 34, "disagree": 0, "too_close_to_tell": 2}, "mean_difference": -0.0389, "mean_absolute_difference_as_percent_of_the_mean_size": 8.4, "mean_absolute_difference_in_changes_between_members_as_percent_of_their_mean_size": 17.2}, "CCSD(T) against ωB97M-V": {"on_each_member's_sign": {"agree": 2, "disagree": 0}, "on_each_pair's_order": {"agree": 1, "disagree": 0}, "mean_difference": -0.105, "mean_absolute_difference_as_percent_of_the_mean_size": 15.1, "mean_absolute_difference_in_changes_between_members_as_percent_of_their_mean_size": 2.2}}}]}